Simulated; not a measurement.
{"formula": "ZnO", "space_group": "P6_3mc", "property": "the electronic and static permittivities, Born charges and optical vibrations at Γ", "method": {"name": "the dielectric response, starting from the crystal as relaxed in revPBE", "program": "our DFT code", "run_in": "revPBE", "as_run": ["Our DFT code calculated the response to a field and the vibrations at Γ by perturbation theory in revPBE, for the relaxed crystal. The k-mesh may be coarse for the vibrations. It wasn't refined further, since a small error in their forces would change the static permittivity by under 4%."], "by_quantity": ["birefringence: revPBE, of the electrons alone, at long wavelengths; in size", "refractive index: revPBE, of the electrons alone, at long wavelengths"], "in_general": "Perturbation theory gives the electronic permittivity and, except in most magnets, the Born charges. Where it can't take the ground state's functional, another stands in. Harmonic vibrations give the ions' part. Against measurements, r²SCAN's electronic permittivity was typically 5% off (HSE06's 2%), at worst 31% high or 66% low, and the top frequency 3%. Across 120 crystals, r²SCAN's static permittivity was typically 4% off below 20, and 21% above. Our DFT code gives the electrons' response and force constants. A repeat uses VASP. Our own scripts take slopes where runs give only forces or Berry phases, impose symmetry and sum rules, find the modes, and apply Gonze and Lee's formulas.", "caveats": ["In our tests r²SCAN's ε∞ was 7% above measurement in GaAs, but 29% in Cu₂O, whose band edge has d states."]}, "notes": ["Our DFT code calculated the response to a field and the vibrations at Γ by perturbation theory in revPBE, for the relaxed crystal. The k-mesh may be coarse for the vibrations. It wasn't refined further, since a small error in their forces would change the static permittivity by under 4%."], "caution": "Some of these results are doubtful; see the notes after them.", "structure": {"cell": {"a": 3.307, "c": 5.336}, "sites": [["Zn", "2b", "1/3", "2/3", 0], ["O", "2b", "1/3", "2/3", 0.3793]], "relaxed_in": "revPBE", "starting_structure": "a measured one from the Crystallography Open Database"}, "values": {"electronic_permittivity": 5.16, "static_permittivity": 11.1, "refractive_index": 2.271, "birefringence": 0.015, "lowest_optical_vibration_at_Γ_in_cm⁻¹": 91, "highest_vibration_at_Γ_without_the_longitudinal_shift_in_cm⁻¹": 496, "highest_vibration_at_Γ_with_the_longitudinal_shift_in_cm⁻¹": 509}, "notes_on_the_results": {"notes": ["Electronic permittivity ε∞, with the ions held: 5.13 in the plane of a and b and 5.20 along c, with a mean of 5.16. Well below the gap and above the vibrations, the mean gives a refractive index of 2.271, and the birefringence is 0.015, with the higher index for a field along c. In revPBE, whose gaps are usually too narrow, the least direct gap is only 0.79 eV, so the index and the figures that follow from it may be too large. In our tests r²SCAN's ε∞ was 7% above measurement in GaAs, but 29% in Cu₂O, whose band edge has d states.", "Born charges in e, as means over directions: Zn +2.16, O −2.16. For a shift and a field along c they are +2.20 and −2.20.", "Static permittivity, with the ions free and the cell held: 10.8 in the plane of a and b and 11.9 along c, with a mean of 11.1. Of the 5.98 that the ions add to the mean, 3.75 comes from the vibration at 352 cm⁻¹ (kinetic energy 80% O and 20% Zn) and 2.23 from that at 330 cm⁻¹ (80% O and 20% Zn). The polar vibrations' mean frequency, weighted by what each adds and taken over inverse squares, is 343 cm⁻¹.", "Optical vibrations at Γ, without the longitudinal shift, in cm⁻¹: 91 (×2), 239, 330*, 352* (×2), 381 (×2), 496. Those marked * are infrared-active. The lowest one's kinetic energy is 87% Zn and 13% O, and the highest one's 99% O. With the field that a long polar wave brings, the highest frequency in any direction is 509 cm⁻¹, and that vibration's kinetic energy is 80% O and 20% Zn."], "on_the_method": {"caveats": ["In revPBE, whose gaps are usually too narrow, the least direct gap is only 0.79 eV, so the index and the figures that follow from it may be too large."]}}, "run_times": {"this_calculation": ["Our DFT code, revPBE DFPT Γ-point phonons, permittivity and Born charges with their ground state (4 atoms, 847 k-points, 3,240-point k-mesh for the field's response in a reduced basis): 4.6 min on 4 vCPUs (Intel Xeon)."]}}